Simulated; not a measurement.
{"formula": "CsGeCl3", "space_group": "R3m", "property": "effective masses", "method": {"name": "r²SCAN+rVV10 without spin–orbit coupling or phonons, as the bare bands' conductivity masses, averaged over each edge's carriers at 300 K", "program": "The DFT code and BoltzTraP2 26.3.1", "known_error": "In our tests against HSE06 with spin–orbit coupling, r²SCAN's mean masses were 8% off for the electrons of 12 semiconductors and 13% off for the holes of nine, which were mostly too light."}, "notes": ["A carrier's mass is the harmonic mean over directions.", "The distance to the next band is the least at one k-point, among the states within 0.1 eV of the edge.", "Coordinates of k are in the reciprocal axes of the conventional cell.", "The remaining notes are on the crystal's structure and ground state.", "The gap of a halide in r²SCAN+rVV10 is typically 25 to 35% too narrow, by our tests."], "structure": {"cell": {"a": 7.573, "c": 9.294}, "sites": [["Cs", "3a", 0, 0, 0], ["Ge", "3a", 0, 0, 0.4859], ["Cl", "9b", 0.1534, 0.8466, 0.3485]], "relaxed_in": "r²SCAN+rVV10", "starting_structure": "a calculated one from the Materials Project"}, "values": {"electron_mass_mₑ": 0.55, "electron_masses_by_direction_mₑ": {"in the ab plane": 0.55, "along c": 0.55}, "electron_density_of_states_mass_mₑ": 1.1, "effective_density_of_conduction_states_at_300_K_per_cm3": 2.8e+19, "conduction_bottom_at": "zone-boundary point k = (0, 0, 1.5)", "distance_to_the_next_conduction_band_eV": 0.0, "hole_mass_mₑ": 0.25, "hole_masses_by_direction_mₑ": {"in the ab plane": 0.26, "along c": 0.24}, "hole_density_of_states_mass_mₑ": 0.24, "effective_density_of_valence_states_at_300_K_per_cm3": 3e+18, "valence_top_at": "zone-boundary point k = (0, 0, 1.5)", "distance_to_the_next_valence_band_eV": 2.58}, "ground_state": {"method": "r²SCAN+rVV10", "program": "dft", "energy_above_hull_meV_per_atom": 0, "magnetic_order": "none"}, "notes_on_the_results": {"notes": ["Two bands meet at the conduction bottom."]}, "run_times": {"this_property": ["r²SCAN+rVV10 single point with band energies (5 atoms, 54 k-points, bands at 58 k-points): 7 s on 4 vCPUs (AMD EPYC).", "r²SCAN+rVV10 single point with band energies, 5 runs (5 atoms, 54 k-points): from 7 s (bands at 256 k-points) to 8 s (bands at 320 k-points) on 16 vCPUs (AMD EPYC), summing to 37 s.", "BoltzTraP2, band interpolation and Boltzmann transport (5 atoms, 4 bands, 756 irreducible k-points): 27 s on 4 vCPUs (Intel Xeon).", "Together these used 12 vCPU-minutes."]}}